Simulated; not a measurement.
{"series": "Loss of X from LaCl2X as a radical, in the gas", "what_changes": "the ligand X", "about": "These values are gathered from the members' own records, and the series may have further members that aren't given here. A pair of members is compared in the methods that have both. The methods disagree on it if two put it in opposite orders, each by more than any stated margin, and it's otherwise too close to tell if one is within that margin. Signs are counted likewise. A percentage is null where the mean size is within the margin. Agreement between methods doesn't show that they're right.", "quantities": [{"quantity": "the reaction's enthalpy at 298 K, in kJ/mol", "methods_and_checks": ["Single points, in Gaussian bases, on PBE0-D3(BJ) structures, with shared vibrational and spin–orbit terms. CCSD(T) is in a triple-zeta basis, with MP2's correction to quadruple zeta. A member may never have been made. The check that follows covers only the members that are marked as within it. On 30 measured transition metals' bond enthalpies (nearly all to F, Cl or methyl, and none of them to Zr or Hf), ωB97M-V is off by a mean of 18 kJ/mol (4.8%), and passes the marks that were set beforehand."], "members": [{"member": "LaHCl2 (X = H)", "ωB97M-V": 298.7, "PBE0-D3(BJ)": 277.7, "r²SCAN-D4": 280.9, "ωB97M(2)": 284.6, "CCSD(T)": 288.1}, {"member": "LaMeCl2 (X = Me)", "ωB97M-V": 283.7, "PBE0-D3(BJ)": 268.9, "r²SCAN-D4": 256.7, "ωB97M(2)": 271.6, "CCSD(T)": 269.0}, {"member": "LaEtCl2 (X = Et)", "ωB97M-V": 279.2, "PBE0-D3(BJ)": 263.6, "r²SCAN-D4": 251.4, "ωB97M(2)": 269.4, "CCSD(T)": 267.8}, {"member": "La(iBu)Cl2 (X = iBu, isobutyl)", "ωB97M-V": 288.1, "PBE0-D3(BJ)": 272.0, "r²SCAN-D4": 260.1, "ωB97M(2)": 279.7, "CCSD(T)": 278.4}, {"member": "La(tBu)Cl2 (X = tBu, tert-butyl)", "ωB97M-V": 255.4, "PBE0-D3(BJ)": 236.9, "r²SCAN-D4": 226.7, "ωB97M(2)": 248.7, "CCSD(T)": 249.8}, {"member": "La(vinyl)Cl2 (X = vinyl, vinyl)", "ωB97M-V": 348.4, "PBE0-D3(BJ)": 327.7, "r²SCAN-D4": 317.0, "ωB97M(2)": 339.4, "CCSD(T)": 335.0}, {"member": "LaPhCl2 (X = Ph)", "ωB97M-V": 341.0, "PBE0-D3(BJ)": 321.0, "r²SCAN-D4": 309.0, "ωB97M(2)": 334.5, "CCSD(T)": 331.3}, {"member": "La(SiH3)Cl2 (X = SiH3, silyl)", "ωB97M-V": 240.5, "PBE0-D3(BJ)": 228.6, "r²SCAN-D4": 217.2, "ωB97M(2)": 228.6, "CCSD(T)": 230.9}, {"member": "La(SiMe3)Cl2 (X = SiMe3, trimethylsilyl)", "ωB97M-V": 240.5, "PBE0-D3(BJ)": 220.7, "r²SCAN-D4": 210.6, "ωB97M(2)": 228.0, "CCSD(T)": 230.2}, {"member": "LaFCl2 (X = F)", "ωB97M-V": 672.8, "PBE0-D3(BJ)": 649.5, "r²SCAN-D4": 661.5, "ωB97M(2)": 658.3, "CCSD(T)": 654.5}, {"member": "LaCl3 (X = Cl)", "ωB97M-V": 527.1, "PBE0-D3(BJ)": 512.7, "r²SCAN-D4": 517.0, "ωB97M(2)": 512.9, "CCSD(T)": 507.9}, {"member": "LaCl2Br (X = Br)", "ωB97M-V": 454.3, "PBE0-D3(BJ)": 449.9, "r²SCAN-D4": 454.7, "ωB97M(2)": 452.6, "CCSD(T)": 449.4}, {"member": "LaCl2I (X = I)", "ωB97M-V": 374.5, "PBE0-D3(BJ)": 373.6, "r²SCAN-D4": 373.6, "ωB97M(2)": 377.0, "CCSD(T)": 373.5}, {"member": "LaCl2(NCO) (X = NCO, isocyanato)", "ωB97M-V": 515.4, "PBE0-D3(BJ)": 503.2, "r²SCAN-D4": 497.3, "ωB97M(2)": 510.5, "CCSD(T)": 505.6}, {"member": "LaCl2(NH2) (X = NH2, amido)", "ωB97M-V": 426.3, "PBE0-D3(BJ)": 406.7, "r²SCAN-D4": 399.3, "ωB97M(2)": 416.0, "CCSD(T)": 410.7}, {"member": "LaCl2(NHMe) (X = NHMe, methylamido)", "ωB97M-V": 393.7, "PBE0-D3(BJ)": 375.1, "r²SCAN-D4": 366.3, "ωB97M(2)": 386.2, "CCSD(T)": 384.0}, {"member": "LaCl2(NHtBu) (X = NHtBu, tert-butylamido)", "ωB97M-V": 402.8, "PBE0-D3(BJ)": 384.1, "r²SCAN-D4": 375.0, "ωB97M(2)": 396.7, "CCSD(T)": 395.0}, {"member": "LaCl2(NMe2) (X = NMe2, dimethylamido)", "ωB97M-V": 372.8, "PBE0-D3(BJ)": 355.8, "r²SCAN-D4": 346.0, "ωB97M(2)": 367.7, "CCSD(T)": 366.8}, {"member": "LaCl2(NEtMe) (X = NEtMe, ethylmethylamido)", "ωB97M-V": 374.7, "PBE0-D3(BJ)": 357.0, "r²SCAN-D4": 347.3, "ωB97M(2)": 369.9, "CCSD(T)": 369.8}, {"member": "LaCl2(NEt2) (X = NEt2, diethylamido)", "ωB97M-V": 372.1, "PBE0-D3(BJ)": 354.8, "r²SCAN-D4": 344.6, "ωB97M(2)": 367.9, "CCSD(T)": 368.6}, {"member": "LaCl2(NiPr2) (X = NiPr2, diisopropylamido)", "ωB97M-V": 380.9, "PBE0-D3(BJ)": 360.8, "r²SCAN-D4": 349.2, "ωB97M(2)": 375.4, "CCSD(T)": 374.7}, {"member": "LaCl2(OH) (X = OH, hydroxo)", "ωB97M-V": 548.2, "PBE0-D3(BJ)": 524.4, "r²SCAN-D4": 526.3, "ωB97M(2)": 538.2, "CCSD(T)": 533.9}, {"member": "LaCl2(OMe) (X = OMe, methoxo)", "ωB97M-V": 492.2, "PBE0-D3(BJ)": 468.3, "r²SCAN-D4": 466.4, "ωB97M(2)": 487.5, "CCSD(T)": 487.9}, {"member": "LaCl2(OEt) (X = OEt, ethoxo)", "ωB97M-V": 492.8, "PBE0-D3(BJ)": 469.1, "r²SCAN-D4": 466.8, "ωB97M(2)": 489.4, "CCSD(T)": 490.8}, {"member": "LaCl2(OiPr) (X = OiPr, isopropoxo)", "ωB97M-V": 501.8, "PBE0-D3(BJ)": 478.5, "r²SCAN-D4": 475.5, "ωB97M(2)": 497.6, "CCSD(T)": 498.1}, {"member": "LaCl2(OtBu) (X = OtBu, tert-butoxo)", "ωB97M-V": 504.5, "PBE0-D3(BJ)": 481.2, "r²SCAN-D4": 477.8, "ωB97M(2)": 500.6, "CCSD(T)": 501.3}, {"member": "LaCl2(OSiMe3) (X = OSiMe3, trimethylsiloxo)", "ωB97M-V": 567.0, "PBE0-D3(BJ)": 543.8, "r²SCAN-D4": 539.3, "ωB97M(2)": 562.5, "CCSD(T)": 563.2}, {"member": "LaCl2(SH) (X = SH, sulfanyl)", "ωB97M-V": 398.7, "PBE0-D3(BJ)": 387.4, "r²SCAN-D4": 385.7, "ωB97M(2)": 388.2, "CCSD(T)": 384.4}, {"member": "LaCl2(SMe) (X = SMe, methanethiolato)", "ωB97M-V": 371.6, "PBE0-D3(BJ)": 359.8, "r²SCAN-D4": 357.6, "ωB97M(2)": 362.3, "CCSD(T)": 360.6}], "agreement": {"margin": 4.0, "all methods": {"on_each_member's_sign": {"agree": 29, "disagree": 0}, "on_each_pair's_order": {"agree": 381, "disagree": 7, "too_close_to_tell": 18}}, "PBE0-D3(BJ) against ωB97M-V": {"on_each_member's_sign": {"agree": 29, "disagree": 0}, "on_each_pair's_order": {"agree": 387, "disagree": 1, "too_close_to_tell": 18}, "mean_difference": -17.5, "mean_absolute_difference_as_percent_of_the_mean_size": 4.3, "mean_absolute_difference_in_changes_between_members_as_percent_of_their_mean_size": 5.0}, "r²SCAN-D4 against ωB97M-V": {"on_each_member's_sign": {"agree": 29, "disagree": 0}, "on_each_pair's_order": {"agree": 385, "disagree": 4, "too_close_to_tell": 17}, "mean_difference": -22.9, "mean_absolute_difference_as_percent_of_the_mean_size": 5.7, "mean_absolute_difference_in_changes_between_members_as_percent_of_their_mean_size": 7.2}, "ωB97M(2) against ωB97M-V": {"on_each_member's_sign": {"agree": 29, "disagree": 0}, "on_each_pair's_order": {"agree": 389, "disagree": 0, "too_close_to_tell": 17}, "mean_difference": -7.51, "mean_absolute_difference_as_percent_of_the_mean_size": 1.9, "mean_absolute_difference_in_changes_between_members_as_percent_of_their_mean_size": 3.8}, "CCSD(T) against ωB97M-V": {"on_each_member's_sign": {"agree": 29, "disagree": 0}, "on_each_pair's_order": {"agree": 388, "disagree": 0, "too_close_to_tell": 18}, "mean_difference": -8.91, "mean_absolute_difference_as_percent_of_the_mean_size": 2.2, "mean_absolute_difference_in_changes_between_members_as_percent_of_their_mean_size": 4.6}}}, {"quantity": "the length of the bond that breaks, in Å", "methods_and_checks": ["Relaxed in PBE0-D3(BJ), in the DFT code. On 33 measured gas-phase bond lengths, PBE0-D3(BJ) is off by a mean of 0.009 Å (0.5%), and passes the marks that were set beforehand."], "members": [{"member": "LaHCl2 (X = H)", "PBE0-D3(BJ)": 2.079}, {"member": "LaMeCl2 (X = Me)", "PBE0-D3(BJ)": 2.421}, {"member": "LaEtCl2 (X = Et)", "PBE0-D3(BJ)": 2.411}, {"member": "La(iBu)Cl2 (X = iBu, isobutyl)", "PBE0-D3(BJ)": 2.412}, {"member": "La(tBu)Cl2 (X = tBu, tert-butyl)", "PBE0-D3(BJ)": 2.388}, {"member": "La(vinyl)Cl2 (X = vinyl, vinyl)", "PBE0-D3(BJ)": 2.401}, {"member": "LaPhCl2 (X = Ph)", "PBE0-D3(BJ)": 2.398}, {"member": "La(SiH3)Cl2 (X = SiH3, silyl)", "PBE0-D3(BJ)": 3.032}, {"member": "La(SiMe3)Cl2 (X = SiMe3, trimethylsilyl)", "PBE0-D3(BJ)": 2.868}, {"member": "LaFCl2 (X = F)", "PBE0-D3(BJ)": 2.066}, {"member": "LaCl3 (X = Cl)", "PBE0-D3(BJ)": 2.573}, {"member": "LaCl2Br (X = Br)", "PBE0-D3(BJ)": 2.735}, {"member": "LaCl2I (X = I)", "PBE0-D3(BJ)": 2.97}, {"member": "LaCl2(NCO) (X = NCO, isocyanato)", "PBE0-D3(BJ)": 2.258}, {"member": "LaCl2(NH2) (X = NH2, amido)", "PBE0-D3(BJ)": 2.211}, {"member": "LaCl2(NHMe) (X = NHMe, methylamido)", "PBE0-D3(BJ)": 2.198}, {"member": "LaCl2(NHtBu) (X = NHtBu, tert-butylamido)", "PBE0-D3(BJ)": 2.206}, {"member": "LaCl2(NMe2) (X = NMe2, dimethylamido)", "PBE0-D3(BJ)": 2.192}, {"member": "LaCl2(NEtMe) (X = NEtMe, ethylmethylamido)", "PBE0-D3(BJ)": 2.203}, {"member": "LaCl2(NEt2) (X = NEt2, diethylamido)", "PBE0-D3(BJ)": 2.201}, {"member": "LaCl2(NiPr2) (X = NiPr2, diisopropylamido)", "PBE0-D3(BJ)": 2.221}, {"member": "LaCl2(OH) (X = OH, hydroxo)", "PBE0-D3(BJ)": 2.085}, {"member": "LaCl2(OMe) (X = OMe, methoxo)", "PBE0-D3(BJ)": 2.075}, {"member": "LaCl2(OEt) (X = OEt, ethoxo)", "PBE0-D3(BJ)": 2.073}, {"member": "LaCl2(OiPr) (X = OiPr, isopropoxo)", "PBE0-D3(BJ)": 2.072}, {"member": "LaCl2(OtBu) (X = OtBu, tert-butoxo)", "PBE0-D3(BJ)": 2.069}, {"member": "LaCl2(OSiMe3) (X = OSiMe3, trimethylsiloxo)", "PBE0-D3(BJ)": 2.088}, {"member": "LaCl2(SH) (X = SH, sulfanyl)", "PBE0-D3(BJ)": 2.675}, {"member": "LaCl2(SMe) (X = SMe, methanethiolato)", "PBE0-D3(BJ)": 2.641}]}]}